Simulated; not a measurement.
{"formula": "Co2RhPt", "space_group": "P4/mmm", "property": "magnetic moments under pressure", "method": {"name": "r²SCAN, from cells of slightly less and more volume with the shape and atoms relaxed, at 0 K", "program": "dft", "known_error": "In our tests of r²SCAN on three strongly magnetic metals, the net moment's fall with pressure was within 12% of the measured one in two of them, but three times too small in YFe₂, and in 29 crystals whose d ln m/d ln V was 1 or more, another meta-GGA found no magnetic order in half, and typically differed by a factor of two in the rest."}, "notes": ["The values leave out spin–orbit coupling.", "The remaining notes are on the crystal's structure and ground state.", "r²SCAN puts the magnetic metals Cr, Fe and Co too low in energy beside many of their compounds, so one that has been made can seem unstable, most of all where that element is among its competing phases.", "The magnetic orders were compared without spin–orbit coupling, which is strong on Rh, and can change which is lowest.", "r²SCAN can give a metal moments that are too large, or that the real one lacks, and can choose the wrong order."], "caution": "Some of these results are doubtful; see the notes after them.", "structure": {"cell": {"a": 3.779, "c": 3.654}, "sites": [["Co", "2e", 0, 0.5, 0.5], ["Rh", "1a", 0, 0, 0], ["Pt", "1c", 0.5, 0.5, 0]], "relaxed_in": "r²SCAN", "starting_structure": "a calculated one from the Alexandria database"}, "values": {"log_moment_slope_with_log_volume": 0.33, "hydrostatic_bulk_modulus_GPa": 226}, "ground_state": {"method": "r²SCAN", "program": "dft", "energy_above_hull_meV_per_atom": 20, "magnetic_order": "ferromagnetic"}, "notes_on_the_results": {"notes": ["With 2% less and more volume (steps of 0.02 in ln V), and the shape and atoms relaxed, in the same magnetic order, the pressure changes by +4.75 and −4.30 GPa, which is a bulk modulus of 226 GPa. Each 1% of volume changes a by 0.31% and c by 0.38%.", "The integral of the spin density's size, which is 1.52 μB per atom, changes by −0.69% when squeezed and by +0.65% when stretched, so d ln m/d ln V is 0.33. The net moment changes by −0.031 and +0.029 μB per formula unit.", "Its elastic constants give a hydrostatic bulk modulus of 210 GPa instead, so the modulus and any slopes are rough."]}, "run_times": {"this_property": ["r²SCAN relaxation in a fixed cell, 7 runs (4 atoms, 3,888 k-points, spin-polarised, 1 step): 11 to 16 s each on 16 vCPUs (AMD EPYC), summing to 94 s."]}}